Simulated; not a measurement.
{"material": "A free film of polar orthorhombic (Pca2₁) HfO2 with (001) faces, 6 layers of cations thick, at -3% biaxial strain, with 1 × (OH⁻ added on the polarisation's positive face and H⁺ added on its negative one) in the cell", "series": ["A free film of polar orthorhombic (Pca2₁) HfO2 with (001) faces, 6 layers of cations thick, with 1 × (OH⁻ added on the polarisation's positive face and H⁺ added on its negative one) in the cell. What changes is the strain.", "A free film of polar orthorhombic (Pca2₁) HfO2 with (001) faces, 6 layers of cations thick, at -3% biaxial strain. What changes is what cancels the polarisation's bound charge.", "A free film of a compound in the phase polar orthorhombic (Pca2₁) with (001) faces, 6 layers of cations thick, at -3% biaxial strain, with 1 × (OH⁻ added on the polarisation's positive face and H⁺ added on its negative one) in the cell. What changes is the compound."], "method": "Plane-wave PAW DFT in VASP 6.6.1, with static nuclei and a 600 eV cutoff, on a neutral periodic film of Hf12O25H2 with 14 Å of vacuum and a dipole correction. It was cut from the crystal's r²SCAN+rVV10 structure (indexed on a cell of 5.225, 5.015 and 5.038 Å at 90.0°, 90.0° and 90.0°), with a face of 4.864 × 5.068 Å at 90.0°. Energies are on a 2×2 k-mesh that is shifted off Γ. Levels are on a 2×2 one with Γ, which can miss a band's edge, and so are HSE06's energies, as differences from r²SCAN+rVV10's. One-shot HSE06 is HSE06's energy and levels on r²SCAN+rVV10's orbitals, without self-consistency. There is no vibrational energy, substrate or electrode. The learned potential PET-MAD, with an electrostatic term of ours, relaxed 792 arrangements of a face on 1 cut of the crystal, with the inside held, and then 31 whole films. It also relaxed 1 start made from the forms that like films take at another thickness or strain, in a smaller cell or in a like compound. With steps from PET-MAD, r²SCAN+rVV10 relaxed 2 structures, and this is the lowest that keeps the phase. The others ended +0.02 eV from it. No larger cell was searched, and no other phase unless this film or a like one fell into it. Every atom was free, with no symmetry. The other functionals' values are single points on that structure and on its crystal's. By our own marks, a film keeps its phase if at most a twentieth of its middle layers' bonds break, as few are new, and as vectors they lie within 0.35 Å of the crystal's on average. A bond that moves by over 1.2 Å counts as broken.", "known_errors": ["We have no measured energy for this sort of ending.", "The crystals' ionisation energies in HSE06, one-shot or self-consistent, against 9 from photoemission on oxides and GaN: 7% off on average (our mark is 10%), and 3 are too large in size; the changes between them are 71% off (mark 50%), and 24 of 27 go the right way. This missed our marks.", "A search with twice the effort, from another seed, found a lower form, by over 0.02 J/m², in 3 of 34 films with an ending or moved ions that keep their phase. The largest gain was 0.09 J/m², or 8% of their mean surface energy.", "The records give the forms so found, but a film with no such start may have missed as much.", "With hydrogen on the faces, the levels depend on which of several nearly tied arrangements is lowest. In 33 of our first 94 watered films with several forms, those within 0.1 eV of each other differed by over 0.5 eV in the vacuum's step, and by up to 1.9 eV, or 30% of an ionisation energy.", "In PBEsol, Quantum ESPRESSO's energies for each area differ from VASP's by 1.1% on average, in 82 of our bare films.", "On average over the 348 of our bare HfO2 films that had both, one-shot HSE06 differs from self-consistent HSE06 by 0.3% in the energy for each area, +0.05 eV (+0.6%) in the ionisation energy and +0.13 eV (+2.5%) in the gap.", "Another code, our DFT code, with its own PAW files, puts the polar, antipolar and tetragonal crystals' r²SCAN+rVV10 energies over the monoclinic's within 2.1 meV per cation of VASP's, and within 3.5%."], "doubts": ["Some of these results are doubtful; see the notes after them."], "thickness_at_the_crystal's_density_nm": 1.54, "r²SCAN+rVV10_phase": "Of the 42 bonds that its middle has as cut, it has broken 0, and it has made 0 new. As vectors they lie 0.03 Å from the crystal's. The coordination there is 6.8. So it keeps its phase.", "energies": {"about": "The film's energy over that of its crystal under the same strain and the gases, for the area of its two faces, so it's their mean. The cell takes up 1 H2O, as free molecules at 0 K.", "surface_energy_J_per_m2": {"r²SCAN+rVV10": 1.574, "r²SCAN": 1.36, "PBEsol": 1.257, "LDA": 1.375, "one-shot HSE06": 1.279, "HSE06": 1.274, "spread_as_percent_of_the_main_value": 20}, "the_compound's_usual_phase": "monoclinic (P2₁/c)", "the_film's_energy_over_that_phase's_crystal_and_the_gases_meV_per_cation": {"r²SCAN+rVV10": 549.6, "r²SCAN": 525.4, "PBEsol": 479.4, "LDA": 452.8, "one-shot HSE06": 503.9, "HSE06": 502.7}, "its_own_crystal's_part_of_that_meV_per_cation": {"r²SCAN+rVV10": 145.9, "r²SCAN": 176.8, "PBEsol": 157.1, "LDA": 100.3, "one-shot HSE06": 175.8, "HSE06": 176.0}, "energy_of_the_change_from_the_bare_film_eV": {"for": "each pair of charges", "r²SCAN+rVV10": -0.548, "r²SCAN": -0.129, "PBEsol": -0.389, "LDA": -1.246, "one-shot HSE06": 0.198, "HSE06": 0.207, "methods_agree_on_the_sign": "no"}}, "r²SCAN+rVV10_stress": {"about": "The film's stress beyond its crystal's, as the mean of its two faces. It's positive where a face would shrink, and x is along the cell's first axis.", "surface_stress_N_per_m": {"xx": 3.66, "yy": 0.57, "xy": 2.01}, "the_crystal's_own_GPa": {"xx": -16.14, "yy": -17.71, "xy": -0.03}}, "r²SCAN+rVV10_polarisation": {"the_crystal's_bound_charge_by_formal_charges": "0.95 e on each face of the cell (62 μC/cm²), positive on the bottom", "opposite_charge_of_the_moved_ions_e": 1, "cations'_mean_shift_against_the_anions_along_x_y_and_the_normal_A": {"in_the_crystal": [0.0, 0.0, -0.304], "in_the_film's_middle": [-0.004, 0.0, -0.315]}, "about_that_shift": "The film's is the crystal's, plus the mean change in each middle cation's offset from the centre of the 8 anions that are its nearest in the unstrained crystal.", "that_shift_in_the_middle_along_the_crystal's_as_percent_of_it": 104}, "levels_eV": {"the_top's_vacuum_over_the_bottom's": {"r²SCAN+rVV10": 0.6, "r²SCAN": 0.6, "PBEsol": 0.57, "LDA": 0.58, "HSE06": 0.53}, "about_the_edges": "Against the vacuum beside each face. The film's own edges are its last filled and first empty levels, wherever in the film they lie. The crystal's edges are those of the bulk, placed by the mean potential at the middle layers' cations, so they leave out surface states and confinement.", "the_film's_own_edges": {"r²SCAN+rVV10": {"top": {"ionisation_energy": 6.7, "electron_affinity": 3.3}, "bottom": {"ionisation_energy": 6.12, "electron_affinity": 2.73}, "gap": 3.39}, "one-shot HSE06": {"top": {"ionisation_energy": 7.49, "electron_affinity": 2.87}, "bottom": {"ionisation_energy": 6.91, "electron_affinity": 2.29}, "gap": 4.62}, "HSE06": {"top": {"ionisation_energy": 7.45, "electron_affinity": 2.87}, "bottom": {"ionisation_energy": 6.92, "electron_affinity": 2.34}, "gap": 4.59}}, "the_crystal's_edges": {"r²SCAN+rVV10": {"top": {"ionisation_energy": 7.32, "electron_affinity": 2.45}, "bottom": {"ionisation_energy": 6.74, "electron_affinity": 1.87}, "gap": 4.87}, "one-shot HSE06": {"top": {"ionisation_energy": 8.07, "electron_affinity": 1.95}, "bottom": {"ionisation_energy": 7.49, "electron_affinity": 1.37}, "gap": 6.11}, "HSE06": {"top": {"ionisation_energy": 8.02, "electron_affinity": 2.0}, "bottom": {"ionisation_energy": 7.49, "electron_affinity": 1.47}, "gap": 6.02}}}, "r²SCAN+rVV10_structure": {"about": "Coordinations are Hoppe's effective ones, with their weighted bond lengths. An anion's charge is Bader's, with its hydrogens'. A face's anions are those down to 1.2 Å under its outer layer of cations.", "space_group_within_0.05_A": "P1", "its_cut_leaves_two_like_faces": false, "the_crystal": {"coordination": 6.8, "bond_A": 2.106, "bader_charge_e": 2.65, "anions": ["4 O on 3 cations at 2.08 Å, -1.32 e", "4 O on 4 cations at 2.14 Å, -1.33 e"]}, "layers_of_cations_from_the_top": {"coordination": [5.8, 6.7, 6.8, 6.8, 6.8, 5.6], "bond_A": [2.075, 2.105, 2.106, 2.106, 2.107, 2.066], "bader_charge_e": [2.61, 2.65, 2.65, 2.65, 2.65, 2.61]}, "spacings_between_them_A": [2.556, 2.581, 2.567, 2.569, 2.499], "their_changes_from_the_crystal's_percent": [-0.6, 0.3, -0.2, -0.2, -2.9], "each_face's_anions_and_any_foreign_ones_inside": {"top": ["1 O on 2 cations at 1.99 Å, -1.25 e", "2 O on 3 cations at 2.13 Å, -1.34 e", "1 OH on 2 cations at 2.15 Å, -0.67 e"], "bottom": ["2 O on 2 cations at 1.98 Å, -1.28 e", "1 O on 4 cations at 2.17 Å, -1.34 e", "1 OH on 2 cations at 2.19 Å, -0.69 e"]}, "cell_A": [[4.864, 0.0, 0.0], [0.0, 5.068, 0.0], [0.0, 0.0, 30.0]], "fractional_positions": {"H": "0.6211 0.6186 0.7673; 0.2817 0.3991 0.2327", "O": "0.5517 0.7695 0.7512; 0.4775 0.2818 0.7462; 0.0800 0.8814 0.6892; 0.9286 0.3754 0.6850; 0.5495 0.7494 0.6628; 0.4534 0.2494 0.6612; 0.0818 0.6271 0.5988; 0.9172 0.1268 0.5985; 0.5472 0.7595 0.5777; 0.4487 0.2584 0.5775; 0.0799 0.8788 0.5132; 0.9171 0.3782 0.5132; 0.4495 0.2449 0.4918; 0.5479 0.7451 0.4915; 0.0850 0.6211 0.4291; 0.9142 0.1227 0.4274; 0.4489 0.2569 0.4066; 0.5496 0.7575 0.4049; 0.0867 0.8869 0.3461; 0.8984 0.3962 0.3455; 0.4324 0.2502 0.3223; 0.5349 0.7459 0.3159; 0.8671 0.0937 0.2729; 0.0803 0.6280 0.2574; 0.4297 0.2673 0.2364", "Hf": "0.7043 0.0466 0.7067; 0.2924 0.5298 0.7053; 0.2637 0.9679 0.6212; 0.7322 0.4691 0.6204; 0.7261 0.0361 0.5348; 0.2706 0.5364 0.5347; 0.2673 0.9679 0.4492; 0.7282 0.4657 0.4492; 0.2668 0.5364 0.3647; 0.7202 0.0372 0.3624; 0.2408 0.9763 0.2804; 0.7383 0.4533 0.2801"}}, "notes_on_the_results": {"doubts": ["The bare film leaves this phase, so the energy of the change from it includes that, and is only rough. "]}, "run_times": ["a crystal's r²SCAN+rVV10 relaxation in VASP, with steps from PET-MAD, 2 runs (12 atoms): 430 to 521 s each on 8 vCPUs (AMD EPYC).", "a search of the faces with the learned potential PET-MAD, 5 runs (36 to 39 atoms): 192 to 671 s each on 16 vCPUs (AMD EPYC, Intel Xeon).", "a film's r²SCAN+rVV10 relaxation in VASP, with steps from PET-MAD, 16 runs (36 to 39 atoms): 410 to 3,210 s each on 16 vCPUs (AMD EPYC, Intel Xeon).", "relaxations with the learned potential PET-MAD, 3 runs (36 to 39 atoms): 26 to 83 s each on 8 vCPUs (AMD EPYC, Intel Xeon).", "a film's single points in VASP, in r²SCAN+rVV10, r²SCAN, PBEsol and the LDA, with Bader's charges by critic2, 2 runs (36 to 39 atoms): 397 to 784 s each on 16 vCPUs (AMD EPYC, Intel Xeon).", "a film's one-shot HSE06 single point in VASP, after one in r²SCAN+rVV10, 2 runs (36 to 39 atoms): 250 to 312 s each on 16 vCPUs (AMD EPYC).", "a film's HSE06 single point in VASP, after one in r²SCAN+rVV10, 2 runs (36 to 39 atoms): 1,356 to 2,906 s each on 32 vCPUs (AMD EPYC).", "a crystal's single points in VASP, in r²SCAN+rVV10, r²SCAN, PBEsol and the LDA, with Bader's charges by critic2, 3 runs (12 atoms): 144 to 257 s each on 8 vCPUs (AMD EPYC).", "a crystal's one-shot HSE06 single point in VASP, after one in r²SCAN+rVV10, 4 runs (12 atoms): 109 to 135 s each on 8 vCPUs (AMD EPYC).", "a crystal's HSE06 single point in VASP, after one in r²SCAN+rVV10, 2 runs (12 atoms): 427 to 503 s each on 16 vCPUs (AMD EPYC, Intel Xeon).", "a crystal's HSE06 single point in VASP, after one in r²SCAN+rVV10, 2 runs (12 atoms): 583 to 599 s each on 32 vCPUs (AMD EPYC).", "a crystal's r²SCAN+rVV10 relaxation in VASP, with steps from PET-MAD (12 atoms): 473 s on 16 vCPUs (AMD EPYC).", "a crystal's single points in VASP, in r²SCAN+rVV10, r²SCAN, PBEsol and the LDA, with Bader's charges by critic2 (12 atoms): 176 s on 16 vCPUs (AMD EPYC).", "a molecule's r²SCAN+rVV10 relaxation in VASP, and its single points in the other functionals (3 atoms): 457 s on 16 vCPUs (AMD EPYC)."]}